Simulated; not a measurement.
{"formula": "C24H26Co", "space_group": "P-1", "property": "electric field gradients and quadrupole couplings", "method": {"name": "r²SCAN+rVV10", "program": "dft", "known_error": "In our tests on 74 crystals, none a known magnet or with a U, 83 quadrupole couplings lay typically 10% from the measured ones, but small ones can be far off, and in four salts with nearly degenerate d orbitals Fe's Mössbauer splittings were mostly 1.6 to 3 times too large."}, "notes": ["The gradients are for atoms at rest. Vzz is the tensor's principal value of largest size. A coupling is the size of eQVzz/h, for the isotope's tabulated quadrupole moment Q (Stone, IAEA, INDC(NDS)-0833, 2021). A site's number counts its element's sites in the structure's order.", "The gradients are those of the magnetic state, whose order, uneven filling of the orbitals or slight distortion can give a site a gradient or an asymmetry that the structure's symmetry forbids. Where it makes a site's atoms differ, the largest is given. An NQR line leaves out the hyperfine field of that order, which would split it.", "Our tests had no ²H. Where water or a CH₃, NH₃ or NH₄ group turns, a measured coupling is an average, and can be far smaller.", "The remaining notes are on the crystal's structure and ground state.", "Without a U, the gap in r²SCAN+rVV10 of a compound with moments on an open d shell can be several times too narrow.", "r²SCAN+rVV10 can choose the wrong magnetic order, or give one to a crystal that really has none."], "caution": "Some of these results are doubtful; see the notes after them.", "values": {"sites": {"Co": {"Vzz_1e21_V_per_m2": 12.4, "asymmetry": 0.38, "Vzz_axis": "at 40° to its shortest bond (to C)", "isotope": "59Co", "quadrupole_coupling_size_MHz": 126, "highest_NQR_line_MHz": 26.5}, "C1": {"Vzz_1e21_V_per_m2": 2.12, "asymmetry": 0.46}, "C2": {"Vzz_1e21_V_per_m2": 2.4, "asymmetry": 0.31}, "C3": {"Vzz_1e21_V_per_m2": 1.42, "asymmetry": 0.26}, "C4": {"Vzz_1e21_V_per_m2": 2.41, "asymmetry": 0.32}, "C5": {"Vzz_1e21_V_per_m2": 2.24, "asymmetry": 0.27}, "C6": {"Vzz_1e21_V_per_m2": 0.45, "asymmetry": 0.83}, "C7": {"Vzz_1e21_V_per_m2": 2.33, "asymmetry": 0.39}, "C8": {"Vzz_1e21_V_per_m2": 2.27, "asymmetry": 0.05}, "C9": {"Vzz_1e21_V_per_m2": 1.32, "asymmetry": 0.17}, "C10": {"Vzz_1e21_V_per_m2": 2.13, "asymmetry": 0.33}, "C11": {"Vzz_1e21_V_per_m2": 0.55, "asymmetry": 0.58}, "C12": {"Vzz_1e21_V_per_m2": 0.79, "asymmetry": 0.38}, "H1": {"Vzz_1e21_V_per_m2": 3.01, "asymmetry": 0.07, "isotope": "2H", "quadrupole_coupling_size_MHz": 0.208, "highest_NQR_line_MHz": 0.16}, "H2": {"Vzz_1e21_V_per_m2": 2.85, "asymmetry": 0.03, "isotope": "2H", "quadrupole_coupling_size_MHz": 0.197, "highest_NQR_line_MHz": 0.149}, "H3": {"Vzz_1e21_V_per_m2": 2.75, "asymmetry": 0.02, "isotope": "2H", "quadrupole_coupling_size_MHz": 0.19, "highest_NQR_line_MHz": 0.143}, "H4": {"Vzz_1e21_V_per_m2": 2.89, "asymmetry": 0.08, "isotope": "2H", "quadrupole_coupling_size_MHz": 0.199, "highest_NQR_line_MHz": 0.154}, "H5": {"Vzz_1e21_V_per_m2": 2.76, "asymmetry": 0.02, "isotope": "2H", "quadrupole_coupling_size_MHz": 0.191, "highest_NQR_line_MHz": 0.144}, "H6": {"Vzz_1e21_V_per_m2": 2.76, "asymmetry": 0.02, "isotope": "2H", "quadrupole_coupling_size_MHz": 0.191, "highest_NQR_line_MHz": 0.144}, "H7": {"Vzz_1e21_V_per_m2": 2.8, "asymmetry": 0.03, "isotope": "2H", "quadrupole_coupling_size_MHz": 0.194, "highest_NQR_line_MHz": 0.147}, "H8": {"Vzz_1e21_V_per_m2": 3.01, "asymmetry": 0.07, "isotope": "2H", "quadrupole_coupling_size_MHz": 0.208, "highest_NQR_line_MHz": 0.16}, "H9": {"Vzz_1e21_V_per_m2": 2.95, "asymmetry": 0.08, "isotope": "2H", "quadrupole_coupling_size_MHz": 0.204, "highest_NQR_line_MHz": 0.157}, "H10": {"Vzz_1e21_V_per_m2": 2.78, "asymmetry": 0.02, "isotope": "2H", "quadrupole_coupling_size_MHz": 0.192, "highest_NQR_line_MHz": 0.145}, "H11": {"Vzz_1e21_V_per_m2": 2.83, "asymmetry": 0.04, "isotope": "2H", "quadrupole_coupling_size_MHz": 0.196, "highest_NQR_line_MHz": 0.149}, "H12": {"Vzz_1e21_V_per_m2": 2.83, "asymmetry": 0.04, "isotope": "2H", "quadrupole_coupling_size_MHz": 0.195, "highest_NQR_line_MHz": 0.148}, "H13": {"Vzz_1e21_V_per_m2": 2.77, "asymmetry": 0.02, "isotope": "2H", "quadrupole_coupling_size_MHz": 0.191, "highest_NQR_line_MHz": 0.145}}}, "structure": {"cell": {"a": 7.341, "b": 7.69, "c": 8.722, "alpha": 82.96, "beta": 69.84, "gamma": 85.72}, "sites": [["Co", "1a", 0, 0, 0], ["C", "2i", 0.0346, 0.7436, 0.3194], ["C", "2i", 0.0426, 0.281, 0.932], ["C", "2i", 0.0431, 0.7729, 0.8941], ["C", "2i", 0.0813, 0.7746, 0.1477], ["C", "2i", 0.1345, 0.3442, 0.5939], ["C", "2i", 0.1645, 0.8038, 0.4005], ["C", "2i", 0.2176, 0.364, 0.8398], ["C", "2i", 0.2249, 0.8492, 0.865], ["C", "2i", 0.2399, 0.8647, 0.0216], ["C", "2i", 0.2577, 0.3956, 0.6719], ["C", "2i", 0.3501, 0.4134, 0.923], ["C", "2i", 0.3685, 0.9104, 0.7025], ["H", "2i", 0.0138, 0.2538, 0.1992], ["H", "2i", 0.118, 0.7561, 0.5305], ["H", "2i", 0.1658, 0.9474, 0.3895], ["H", "2i", 0.172, 0.3754, 0.462], ["H", "2i", 0.2758, 0.5001, 0.0178], ["H", "2i", 0.3152, 0.7575, 0.3443], ["H", "2i", 0.2968, 0.975, 0.619], ["H", "2i", 0.3582, 0.9231, 0.0415], ["H", "2i", 0.3882, 0.4642, 0.5986], ["H", "2i", 0.4022, 0.2975, 0.9844], ["H", "2i", 0.4649, 0.0041, 0.7161], ["H", "2i", 0.4767, 0.48, 0.8359], ["H", "2i", 0.4582, 0.8005, 0.6437]], "relaxed_in": "r²SCAN+rVV10", "starting_structure": "a measured one from the Crystallography Open Database"}, "ground_state": {"method": "r²SCAN+rVV10", "program": "dft", "energy_above_hull_meV_per_atom": 123, "magnetic_order": "ferromagnetic", "kind_of_order_is_decided_in_this_method": false}, "notes_on_the_results": {"notes": ["By Löwdin's projections, Co's d orbitals hold 7.76 electrons, and dxy + dx²−y² − (dxz + dyz)/2 − dz² is +0.49, with z along the axis of Vzz. These counts move charge from anions to cations, so they compare only between sites with like neighbours, and to about 0.03 electron. A positive imbalance makes Vzz more positive, but uneven p orbitals, which aren't counted, often outweigh it.", "Where the asymmetry is near 1, Vzz's sign and axis say little.", "The remaining notes are on the crystal's structure and ground state.", "Its volume ends 5% smaller than in the measured structure from which it began. The calculation leaves out thermal and zero-point expansion.", "The magnetic order is undecided, since the lowest states are too close to rank with confidence. The spins lie 7.3 Å or more apart and hardly couple, so they would be paramagnetic at all but the lowest temperatures.", "The gap depends on the order: in r²SCAN+rVV10 and on the same k-points, another state, with opposed spins and no net moment, has a gap that is 0.08 eV wider."]}, "run_times": {"this_property": ["r²SCAN+rVV10 single point with electric field gradients (51 atoms, 96 k-points, spin-polarised): 69 s on 16 vCPUs (AMD EPYC).", "r²SCAN+rVV10 single point (51 atoms, 96 k-points, spin-polarised): 99 s on 16 vCPUs (AMD EPYC).", "Together these used 45 vCPU-minutes."]}}